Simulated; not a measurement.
{"formula": "Ca3LaGa2", "space_group": "Pmc2_1", "property": "Bader charges", "method": {"name": "r²SCAN, with Bader's analysis of the density", "program": "our DFT code", "known_error": "In our tests on over 100 crystals, our DFT code's and VASP's mean charges of an element differed by 0.01 e in the median, and by about 0.3 e at most, in perchlorates, where our DFT code's match a calculation with all the electrons."}, "notes": ["Sites are numbered by element in the order of the structure's list, and are given only where an element's atoms differ by 0.05 e or more.", "A Bader charge is not an oxidation state: in a salt it's usually smaller, and in an alloy it also counts how the atoms share the space.", "Our own script averages the atoms' charges, and gives any maximum of the density on a bond between two like atoms of a non-metal or metalloid to those atoms.", "Electrons between the atoms, as in an electride, count as an atom's unless the density has a maximum there."], "values": {"mean_charges_e": {"Ca": 1.24, "La": 1.07, "Ga": -2.4}, "charges_of_unlike_sites_e": {"Ga1": -2.32, "Ga2": -2.47}, "mean_basin_volumes_Å3": {"Ca": 17.2, "La": 29.6, "Ga": 48.4}}, "structure": {"cell": {"a": 5.057, "b": 9.498, "c": 7.406}, "sites": [["Ca", "2a", 0, 0.0721, 0], ["Ca", "2a", 0, 0.3127, 0.3666], ["Ca", "2b", 0.5, 0.1706, 0.6821], ["La", "2b", 0.5, 0.4383, 0.0475], ["Ga", "2a", 0, 0.3654, 0.7872], ["Ga", "2b", 0.5, 0.1471, 0.2575]], "relaxed_in": "r²SCAN", "starting_structure": "a calculated one from the Alexandria database"}, "ground_state": {"method": "r²SCAN", "program": "our DFT code", "energy_above_hull_meV_per_atom": 43, "magnetic_order": "none"}, "run_times": {"this_property": ["Our DFT code, r²SCAN single point with Bader charges (12 atoms, 240 k-points): 28 s on 16 vCPUs (AMD EPYC)."]}}